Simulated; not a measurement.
{"formula": "RbBr", "space_group": "Fm-3m", "property": "the elastic constants, and the bulk, shear and Young's moduli", "method": {"name": "small strains, starting from the crystal as relaxed in PBE+D3", "program": "our DFT code", "run_in": "PBE+D3", "as_run": ["Our DFT code strained the relaxed crystal, in PBE+D3."], "in_general": "The cell is strained slightly along each independent direction, its atoms are relaxed, and the elastic constants are read from the stresses, in the ground state's own method and magnetic order. The moduli are Hill's means for a dense polycrystal at 0 K. They say how a perfect crystal gives at first, and nothing of when it yields or breaks. Our DFT code, VASP or ABINIT gives the forces and stresses, and our own scripts fit the constants to them. Outside our DFT code they also relax the atoms, and they correct VASP's stress for its cutoff."}, "notes": ["Our DFT code strained the relaxed crystal, in PBE+D3."], "caution": "Some of these results are doubtful; see the notes after them.", "structure": {"cell": {"a": 6.886}, "sites": [["Rb", "4a", 0, 0, 0], ["Br", "4b", 0.5, 0.5, 0.5]], "relaxed_in": "PBE+D3", "starting_structure": "a measured one from the Crystallography Open Database"}, "values": {"bulk_modulus_in_GPa": 14, "shear_modulus_in_GPa": 7, "Young's_modulus_in_GPa": 18}, "notes_on_the_results": {"notes": ["Elastic constants in GPa (atoms relaxed under strains of about 1%): C₁₁ = 34.8, C₁₂ = 3.4, C₄₄ = 3.6.", "A polycrystal, by Hill's mean: bulk modulus 13.9 GPa, shear modulus 6.8 GPa, Young's modulus 17.5 GPa, Poisson's ratio 0.29. The crystal is so anisotropic that the mean is only a rough guide, since Reuss's and Voigt's bounds put the shear modulus between 5.2 and 8.4 GPa."]}, "run_times": {"this_calculation": ["Our DFT code, PBE+D3 relaxation in a fixed cell for the elastic constants, 2 runs (2 atoms, 6×6×6 k-mesh, 1 step): 2 s each on 4 vCPUs (Intel Xeon)."]}}